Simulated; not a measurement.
{"formula": "CuTaF6", "space_group": "I4/m", "property": "elastic stiffness", "method": {"name": "r²SCAN, from the stresses under small strains with the atoms relaxed, at 0 K", "program": "dft", "known_error": "In our tests of r²SCAN on semiconductors and insulators without moments, the bulk modulus was typically 6% from the measured one (167 crystals), and the shear modulus 4%, mostly too high (57)."}, "notes": ["The values leave out spin–orbit coupling.", "The remaining notes are on the crystal's structure and ground state.", "r²SCAN puts Cu's and Ag's filled d levels too high, so such a compound's gap is typically 1 to 2 eV too narrow, and can close.", "With spin–orbit coupling a gap in r²SCAN is usually too narrow, so it needn't be nearer the real one than the gap without."], "caution": "Some of these results are doubtful; see the notes after them.", "structure": {"cell": {"a": 5.615, "c": 8.192}, "sites": [["Cu", "2a", 0, 0, 0], ["Ta", "2b", 0, 0, 0.5], ["F", "4e", 0, 0, 0.2666], ["F", "8h", 0.2072, 0.3252, 0]], "relaxed_in": "r²SCAN", "starting_structure": "a calculated one, made by putting other elements into a structure from the Materials Project or the Crystallography Open Database and relaxing it with the learned potential PET-OMat"}, "values": {"bulk_modulus_GPa": null, "shear_modulus_GPa": null, "young_modulus_GPa": null, "poisson_ratio": null, "elastically_stable": null, "elastic_constants_GPa": null, "density_g_per_cm3": 4.61}, "ground_state": {"method": "r²SCAN", "program": "dft", "energy_above_hull_meV_per_atom": 67, "magnetic_order": "none"}, "notes_on_the_results": {"notes": ["A strain of about 1% moves atoms by up to 0.45 Å, and that cell ends about 4 meV per atom below the relaxed crystal. So the crystal is unstable, or only a small barrier keeps it from a lower structure, and there are no reliable elastic constants. Atoms of the site F1, counting that element's sites in the structure's order, move furthest, one of them roughly along a, under the strain ε₃ = −1%, ε₄ = +1.1%, ε₅ = +1.1% (x along a and y in the plane of a and b).", "A linear fit to the stresses all the same gives, in GPa, C₁₁ = 23.7, C₁₂ = 29.9, C₁₃ = 8.9, C₃₃ = 9.7, C₄₄ = −4.1, C₆₆ = 12.7, C₁₆ = −0.3 (atoms relaxed under strains of about 1%, x along a and y in the plane of a and b). By those the crystal would be mechanically unstable, but such a fit can't show that it is. These numbers may be far off, and don't count as results.", "That fit includes the lower structure's stress, so its numbers aren't this crystal's.", "The remaining notes are on the crystal's structure and ground state.", "The crystal's relaxation began in space group C2/m with 8 atoms in the primitive cell, and ended within 0.03 Å of the higher symmetry of space group I4/m."]}, "run_times": {"this_property": ["r²SCAN relaxation in a fixed cell for the elastic constants, 8 runs (8 atoms, 5×5×5 k-mesh): from 15 s (4 steps) to 2.3 min (8 steps) on 4 vCPUs, summing to 5.8 min."]}}